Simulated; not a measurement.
{"material": "amorphous Hf₀.₇Mg₀.₃O₁.₂₄N₀.₃₁ on SiGe", "family": "amorphous insulators on silicon, germanium and other cubic channels", "design": {"channel": "SiGe", "host": "Hf", "guest": "Mg", "share": 0.3, "nitrogen": 0.2}, "what": "one periodic stack of amorphous Hf₀.₇Mg₀.₃O₁.₂₄N₀.₃₁ and SiGe(001), with two interfaces", "formula": "Hf35Mg15Ge44N18O74Si44", "method": "A stack is periodic, with two abrupt interfaces on SiGe(001), and has no native oxide, interlayer, hydrogen or fixed charge. The insulator has just enough extra anions to take the electrons of the faces' cut bonds. The channel is an unstrained, ordered cell of eight atoms, and not a random alloy. The insulator was melted and quenched between the faces by the learned potential PET-MAD, with every mass set to 25 u, under restraints that keep the channel whole, its back bonds free of anions, the anions apart and the film unpolarised. Then r²SCAN relaxed it for up to about eight steps at one k-point, with the channel's inner planes held, and lined up the two sides by the potentials at their atoms. The insulator's edges are medians over 6 cells of the glass alone, which PET-MAD quenched and r²SCAN relaxed. They are from PBE0 with 1/ε∞ of exact exchange, in one snapshot of PET-MAD's zero-point and 300 K vibrations. The channel's edges are HSE06's at r²SCAN's lattice, with the valence edge raised as spin–orbit coupling raises r²SCAN's. The code is our DFT code, but for the channel's lattice and spin–orbit shift and the glass's ε∞, which are VASP's.", "check_against_measurements": {"summary": "This method failed its check, against internal photoemission from one group on 12 channels and photoemission from seven groups on silicon. Between channels, a change in the insulator's conduction edge over the channel's valence edge was 0.68 eV off (root mean square), where 0.5 was allowed and predicting no change gives 0.70. A change of insulator was 0.69 eV off for electrons, against 0.64, and 0.87 for holes, against 0.92. Without silica, both were about twice as far off as predicting no change. Against internal photoemission, the conduction edges of insulators other than silica lay 0.5 eV too low on silicon, on average, and 0.5 eV too high on germanium. Barriers for holes were 0.7 eV too high on average, and Al₂O₃'s and HfO₂'s on silicon 0.9 to 2.3 eV too high. Nine of the alloy channels weren't compared, SiGe among them. The channel's gap, which the barrier for electrons subtracts, is unchecked, as are the density, the permittivity and the bonds.", "properties": {}}, "caveats": ["The potential feels no long-range field, and it sets where the ions near the interface end up, and so the interface's dipole. Melting eight pairs again in r²SCAN moved their mean barriers by up to 0.7 eV, and the standard errors leave that out.", "A stack has a gap if r²SCAN gives it over 0.3 eV at its one k-point. The others are averaged in, and the mean is unsound if they are the majority.", "By our own rule, a cell is partly crystallised if its cations' strongest Bragg peak is over half a perfect crystal's. Glassy ones have 0.15 to 0.4 of it, and some lie between.", "The hybrid's gaps of these glasses can miss those of real films by about 2 eV either way. Silica's is 9.9 eV against a measured 8.9 (Afanas'ev and Stesmans, 2000)."], "this_stack": {"electron_barrier_ev": 1.104, "hole_barrier_ev": 2.786, "r2scan_gap_at_one_k_point_ev": 1.048}, "mean_of_all_stacks": {"electron_barrier_ev": 1.957, "hole_barrier_ev": 1.932, "percent_with_a_gap": 70.0}, "partly_crystallised": false, "strongest_bragg_peak_of_the_cations": 0.403, "mean_atom_of_the_channel_faces": {"bonds_to_insulator_anions": 2.125, "bonds_to_insulator_cations": 0.062, "bonds_along_the_face": 0.0, "share_with_under_four_bonds": 0.0}, "largest_force_left_ev_angstrom": 0.703, "quench_ps": 13.8, "structure_from_learned_potential": {"lattice_angstrom": [[11.106, 0.0, 0.0], [0.0, 11.106, 0.0], [0.0, 0.0, 30.234]], "sites_fractional": [["Si", 0.026, 0.0141, 0.4565], ["Ge", 0.2335, 0.2483, 0.4681], ["Si", 0.0048, 0.508, 0.4532], ["Ge", 0.2194, 0.7231, 0.4627], ["Si", 0.5062, 0.01, 0.4659], ["Ge", 0.7182, 0.2065, 0.4674], ["Si", 0.5321, 0.5136, 0.4599], ["Ge", 0.7408, 0.7407, 0.4477], ["Si", 0.1232, 0.3734, 0.4136], ["Ge", 0.3826, 0.1332, 0.419], ["Si", 0.1241, 0.8704, 0.4131], ["Ge", 0.3797, 0.62, 0.4178], ["Si", 0.6267, 0.3649, 0.4169], ["Ge", 0.8754, 0.1219, 0.4165], ["Si", 0.6078, 0.8815, 0.413], ["Ge", 0.8811, 0.6212, 0.4062], ["Si", 0.0003, 0.2482, 0.3687], ["Ge", 0.2532, 0.0044, 0.3704], ["Si", 0.0042, 0.7528, 0.3655], ["Ge", 0.2499, 0.4984, 0.3688], ["Si", 0.5015, 0.2506, 0.369], ["Ge", 0.7459, 0.9987, 0.3686], ["Si", 0.4973, 0.7484, 0.3683], ["Ge", 0.7444, 0.4929, 0.3673], ["Si", 0.1223, 0.125, 0.3214], ["Ge", 0.3778, 0.375, 0.3214], ["Si", 0.1223, 0.625, 0.3214], ["Ge", 0.3778, 0.875, 0.3214], ["Si", 0.6223, 0.125, 0.3214], ["Ge", 0.8778, 0.375, 0.3214], ["Si", 0.6223, 0.625, 0.3214], ["Ge", 0.8778, 0.875, 0.3214], ["Si", 0.0027, 0.0, 0.2755], ["Ge", 0.2472, 0.25, 0.2755], ["Si", 0.0027, 0.5, 0.2755], ["Ge", 0.2472, 0.75, 0.2755], ["Si", 0.5027, 0.0, 0.2755], ["Ge", 0.7472, 0.25, 0.2755], ["Si", 0.5027, 0.5, 0.2755], ["Ge", 0.7472, 0.75, 0.2755], ["Si", 0.1223, 0.375, 0.2296], ["Ge", 0.3778, 0.125, 0.2296], ["Si", 0.1223, 0.875, 0.2296], ["Ge", 0.3778, 0.625, 0.2296], ["Si", 0.6223, 0.375, 0.2296], ["Ge", 0.8778, 0.125, 0.2296], ["Si", 0.6223, 0.875, 0.2296], ["Ge", 0.8778, 0.625, 0.2296], ["Si", 0.0027, 0.25, 0.1837], ["Ge", 0.2472, 0.0, 0.1837], ["Si", 0.0027, 0.75, 0.1837], ["Ge", 0.2472, 0.5, 0.1837], ["Si", 0.5027, 0.25, 0.1837], ["Ge", 0.7472, 0.0, 0.1837], ["Si", 0.5027, 0.75, 0.1837], ["Ge", 0.7472, 0.5, 0.1837], ["Si", 0.1223, 0.125, 0.1378], ["Ge", 0.3778, 0.375, 0.1378], ["Si", 0.1223, 0.625, 0.1378], ["Ge", 0.3778, 0.875, 0.1378], ["Si", 0.6223, 0.125, 0.1378], ["Ge", 0.8778, 0.375, 0.1378], ["Si", 0.6223, 0.625, 0.1378], ["Ge", 0.8778, 0.875, 0.1378], ["Si", 0.9923, 0.0103, 0.0946], ["Ge", 0.2498, 0.2448, 0.0916], ["Si", 0.0092, 0.4947, 0.0876], ["Ge", 0.2494, 0.7448, 0.0916], ["Si", 0.5069, 0.9987, 0.0897], ["Ge", 0.7477, 0.2477, 0.0935], ["Si", 0.5, 0.5096, 0.0927], ["Ge", 0.7443, 0.7502, 0.0869], ["Si", 0.1204, 0.345, 0.04], ["Ge", 0.3956, 0.1386, 0.0455], ["Si", 0.1147, 0.8819, 0.0542], ["Ge", 0.3969, 0.6436, 0.0427], ["Si", 0.6323, 0.3878, 0.0517], ["Ge", 0.896, 0.1524, 0.0464], ["Si", 0.6037, 0.8697, 0.0363], ["Ge", 0.901, 0.6422, 0.0422], ["Si", 0.0991, 0.2154, 0.97], ["Ge", 0.2528, 0.9975, 0.0134], ["Si", 0.9952, 0.803, 0.9964], ["Ge", 0.2659, 0.4877, 0.009], ["Si", 0.4977, 0.3001, 0.0019], ["Ge", 0.7617, 0.0099, 0.0082], ["Si", 0.4633, 0.8439, 0.9693], ["Ge", 0.7769, 0.4995, 0.0049], ["O", 0.7595, 0.0607, 0.948], ["O", 0.9711, 0.1707, 0.9454], ["Mg", 0.383, 0.8022, 0.8602], ["N", 0.5989, 0.6492, 0.7295], ["O", 0.7547, 0.7197, 0.5639], ["O", 0.5212, 0.2387, 0.5833], ["Hf", 0.8049, 0.755, 0.6873], ["Hf", 0.4385, 0.0958, 0.8271], ["Hf", 0.9941, 0.5065, 0.6948], ["O", 0.6556, 0.5747, 0.9774], ["N", 0.8806, 0.6388, 0.7342], ["O", 0.0995, 0.6034, 0.4788], ["O", 0.8318, 0.8143, 0.4864], ["Hf", 0.5354, 0.275, 0.7273], ["O", 0.0781, 0.7491, 0.8077], ["O", 0.8839, 0.9042, 0.9876], ["O", 0.497, 0.4702, 0.5107], ["Hf", 0.1523, 0.5838, 0.8308], ["O", 0.8914, 0.4284, 0.9644], ["Hf", 0.4266, 0.569, 0.7537], ["N", 0.4416, 0.7287, 0.9303], ["N", 0.3797, 0.3824, 0.7456], ["Hf", 0.5445, 0.8645, 0.7577], ["O", 0.9473, 0.946, 0.7502], ["N", 0.0584, 0.8221, 0.9444], ["Hf", 0.6134, 0.5986, 0.5463], ["N", 0.8867, 0.8848, 0.6525], ["O", 0.5932, 0.0172, 0.8625], ["Mg", 0.2102, 0.792, 0.7597], ["O", 0.2227, 0.7252, 0.8775], ["Mg", 0.6336, 0.3646, 0.6083], ["O", 0.5954, 0.2517, 0.9656], ["O", 0.0544, 0.9904, 0.872], ["O", 0.8334, 0.168, 0.7906], ["O", 0.6874, 0.1758, 0.7198], ["O", 0.257, 0.7631, 0.6118], ["Hf", 0.6917, 0.8436, 0.8508], ["N", 0.7829, 0.4442, 0.813], ["Hf", 0.5711, 0.5889, 0.922], ["N", 0.3125, 0.8839, 0.9747], ["Mg", 0.0483, 0.7967, 0.8729], ["N", 0.7779, 0.977, 0.5764], ["Hf", 0.1449, 0.3643, 0.5849], ["O", 0.2606, 0.5029, 0.5665], ["Hf", 0.6639, 0.1178, 0.5616], ["O", 0.286, 0.1983, 0.8168], ["Mg", 0.3696, 0.6242, 0.5924], ["N", 0.5063, 0.7422, 0.5609], ["O", 0.5533, 0.5137, 0.7993], ["Mg", 0.9306, 0.7797, 0.7767], ["Hf", 0.9106, 0.0525, 0.6249], ["O", 0.9974, 0.7217, 0.575], ["O", 0.415, 0.9369, 0.4955], ["N", 0.6121, 0.0949, 0.4932], ["O", 0.132, 0.1118, 0.4747], ["O", 0.6837, 0.6891, 0.888], ["Hf", 0.878, 0.5808, 0.6019], ["O", 0.6944, 0.889, 0.7152], ["O", 0.0844, 0.4285, 0.8039], ["Hf", 0.3432, 0.7978, 0.6699], ["Hf", 0.2884, 0.4043, 0.6783], ["O", 0.7892, 0.7179, 0.8136], ["Hf", 0.1671, 0.0508, 0.8244], ["O", 0.5077, 0.9716, 0.9456], ["O", 0.283, 0.0333, 0.5753], ["N", 0.2318, 0.2661, 0.529], ["Hf", 0.0687, 0.0703, 0.7219], ["O", 0.068, 0.1879, 0.7869], ["O", 0.5352, 0.0023, 0.5947], ["Hf", 0.2358, 0.7295, 0.9431], ["Hf", 0.3994, 0.1193, 0.6189], ["O", 0.6382, 0.6179, 0.4768], ["Hf", 0.1319, 0.0891, 0.5466], ["Hf", 0.9416, 0.9838, 0.9261], ["Mg", 0.3546, 0.865, 0.5482], ["O", 0.2163, 0.4705, 0.8783], ["O", 0.5281, 0.799, 0.8203], ["N", 0.1755, 0.5651, 0.9652], ["Hf", 0.7898, 0.0356, 0.741], ["O", 0.9107, 0.3651, 0.7333], ["O", 0.0031, 0.4748, 0.5665], ["Mg", 0.3445, 0.0686, 0.72], ["O", 0.7156, 0.9537, 0.7956], ["Hf", 0.208, 0.3156, 0.7696], ["Hf", 0.8913, 0.8558, 0.5459], ["Hf", 0.0766, 0.4673, 0.9196], ["Mg", 0.6997, 0.123, 0.8258], ["Hf", 0.7318, 0.5863, 0.7718], ["O", 0.1557, 0.444, 0.7243], ["N", 0.3818, 0.5658, 0.6799], ["O", 0.7639, 0.203, 0.6203], ["O", 0.208, 0.1965, 0.7173], ["Mg", 0.8243, 0.5759, 0.8665], ["O", 0.2988, 0.2905, 0.6196], ["O", 0.0025, 0.6004, 0.8783], ["N", 0.315, 0.9766, 0.8551], ["O", 0.9503, 0.3448, 0.8773], ["O", 0.0896, 0.0024, 0.6634], ["N", 0.8783, 0.4393, 0.6492], ["Mg", 0.3939, 0.3675, 0.5543], ["O", 0.8425, 0.8932, 0.884], ["O", 0.1329, 0.4475, 0.6454], ["Hf", 0.9215, 0.3253, 0.7993], ["O", 0.7015, 0.2256, 0.88], ["O", 0.2352, 0.755, 0.5196], ["Mg", 0.1291, 0.6223, 0.5452], ["O", 0.564, 0.2437, 0.8066], ["O", 0.9144, 0.4309, 0.4819], ["O", 0.1843, 0.0917, 0.9669], ["N", 0.6261, 0.3931, 0.6833], ["O", 0.439, 0.1946, 0.682], ["O", 0.9757, 0.6611, 0.6549], ["O", 0.7681, 0.2397, 0.5242], ["O", 0.4244, 0.1797, 0.9001], ["O", 0.0368, 0.1987, 0.5861], ["Mg", 0.3456, 0.3525, 0.9101], ["O", 0.169, 0.7848, 0.6948], ["Mg", 0.3223, 0.0334, 0.9211], ["Hf", 0.5675, 0.5755, 0.6678], ["O", 0.9063, 0.1336, 0.6919], ["O", 0.1646, 0.3074, 0.9354], ["Hf", 0.8277, 0.3085, 0.9197], ["O", 0.7454, 0.4754, 0.5691], ["N", 0.4722, 0.03, 0.7657], ["O", 0.0325, 0.9547, 0.5856], ["O", 0.3579, 0.9773, 0.6641], ["O", 0.7246, 0.6568, 0.6411], ["O", 0.1908, 0.9773, 0.7634], ["Hf", 0.7987, 0.2995, 0.6808], ["Hf", 0.0679, 0.8215, 0.6378], ["O", 0.288, 0.6288, 0.7909], ["O", 0.5191, 0.77, 0.6501], ["O", 0.4894, 0.4514, 0.8882], ["Hf", 0.6173, 0.391, 0.843], ["O", 0.9982, 0.9764, 0.5079], ["O", 0.7228, 0.4528, 0.8997], ["Mg", 0.8696, 0.3752, 0.5377], ["Hf", 0.6202, 0.8348, 0.5989], ["Hf", 0.5912, 0.1154, 0.9212], ["O", 0.5215, 0.5118, 0.5992], ["O", 0.3911, 0.3836, 0.9773], ["O", 0.3874, 0.7864, 0.7376]]}, "structure_after_r2scan": {"lattice_angstrom": [[11.106, 0.0, 0.0], [0.0, 11.106, 0.0], [0.0, 0.0, 30.234]], "sites_fractional": [["Si", 0.0268, 0.0117, 0.4553], ["Ge", 0.2329, 0.2458, 0.4656], ["Si", 0.0067, 0.5046, 0.4518], ["Ge", 0.2207, 0.7206, 0.4612], ["Si", 0.506, 0.0077, 0.4648], ["Ge", 0.7187, 0.2051, 0.4659], ["Si", 0.5332, 0.5127, 0.4585], ["Ge", 0.7421, 0.7416, 0.4461], ["Si", 0.1236, 0.3711, 0.4119], ["Ge", 0.383, 0.1322, 0.4184], ["Si", 0.1244, 0.8673, 0.4125], ["Ge", 0.38, 0.6197, 0.4173], ["Si", 0.6269, 0.3625, 0.4164], ["Ge", 0.8754, 0.1205, 0.4164], ["Si", 0.6076, 0.8791, 0.4127], ["Ge", 0.8807, 0.6203, 0.4062], ["Si", 0.9987, 0.2467, 0.3679], ["Ge", 0.2525, 0.0034, 0.3698], ["Si", 0.003, 0.7516, 0.3648], ["Ge", 0.2503, 0.4979, 0.368], ["Si", 0.5008, 0.2502, 0.3681], ["Ge", 0.7456, 0.9974, 0.3682], ["Si", 0.497, 0.7476, 0.3675], ["Ge", 0.744, 0.4919, 0.3668], ["Si", 0.1223, 0.125, 0.3214], ["Ge", 0.3778, 0.375, 0.3214], ["Si", 0.1223, 0.625, 0.3214], ["Ge", 0.3778, 0.875, 0.3214], ["Si", 0.6223, 0.125, 0.3214], ["Ge", 0.8778, 0.375, 0.3214], ["Si", 0.6223, 0.625, 0.3214], ["Ge", 0.8778, 0.875, 0.3214], ["Si", 0.0027, 0.0, 0.2755], ["Ge", 0.2472, 0.25, 0.2755], ["Si", 0.0027, 0.5, 0.2755], ["Ge", 0.2472, 0.75, 0.2755], ["Si", 0.5027, 0.0, 0.2755], ["Ge", 0.7472, 0.25, 0.2755], ["Si", 0.5027, 0.5, 0.2755], ["Ge", 0.7472, 0.75, 0.2755], ["Si", 0.1223, 0.375, 0.2296], ["Ge", 0.3778, 0.125, 0.2296], ["Si", 0.1223, 0.875, 0.2296], ["Ge", 0.3778, 0.625, 0.2296], ["Si", 0.6223, 0.375, 0.2296], ["Ge", 0.8778, 0.125, 0.2296], ["Si", 0.6223, 0.875, 0.2296], ["Ge", 0.8778, 0.625, 0.2296], ["Si", 0.0027, 0.25, 0.1837], ["Ge", 0.2472, 0.0, 0.1837], ["Si", 0.0027, 0.75, 0.1837], ["Ge", 0.2472, 0.5, 0.1837], ["Si", 0.5027, 0.25, 0.1837], ["Ge", 0.7472, 0.0, 0.1837], ["Si", 0.5027, 0.75, 0.1837], ["Ge", 0.7472, 0.5, 0.1837], ["Si", 0.1223, 0.125, 0.1378], ["Ge", 0.3778, 0.375, 0.1378], ["Si", 0.1223, 0.625, 0.1378], ["Ge", 0.3778, 0.875, 0.1378], ["Si", 0.6223, 0.125, 0.1378], ["Ge", 0.8778, 0.375, 0.1378], ["Si", 0.6223, 0.625, 0.1378], ["Ge", 0.8778, 0.875, 0.1378], ["Si", 0.9926, 0.0089, 0.0945], ["Ge", 0.2477, 0.2461, 0.0908], ["Si", 0.0064, 0.4965, 0.0867], ["Ge", 0.249, 0.7454, 0.0914], ["Si", 0.5066, 0.9997, 0.0899], ["Ge", 0.748, 0.2474, 0.0941], ["Si", 0.4922, 0.5144, 0.0945], ["Ge", 0.7453, 0.7534, 0.0869], ["Si", 0.1182, 0.3432, 0.037], ["Ge", 0.3969, 0.1411, 0.0454], ["Si", 0.1155, 0.8824, 0.0527], ["Ge", 0.3981, 0.6491, 0.0414], ["Si", 0.6189, 0.3867, 0.0569], ["Ge", 0.9072, 0.1621, 0.0472], ["Si", 0.611, 0.8777, 0.0358], ["Ge", 0.8976, 0.645, 0.0402], ["Si", 0.1147, 0.2202, 0.966], ["Ge", 0.2575, 0.9986, 0.0134], ["Si", 0.9973, 0.8086, 0.9939], ["Ge", 0.2676, 0.4899, 0.0098], ["Si", 0.4987, 0.3026, 0.0021], ["Ge", 0.7736, 0.0214, 0.0096], ["Si", 0.473, 0.8498, 0.9695], ["Ge", 0.7509, 0.5036, 0.0136], ["O", 0.7701, 0.0898, 0.9507], ["O", 0.9872, 0.1738, 0.9425], ["Mg", 0.3946, 0.809, 0.8616], ["N", 0.6141, 0.6412, 0.7272], ["O", 0.7576, 0.7182, 0.5624], ["O", 0.5226, 0.2355, 0.5805], ["Hf", 0.8044, 0.75, 0.6875], ["Hf", 0.4444, 0.1015, 0.827], ["Hf", 0.0014, 0.5052, 0.6921], ["O", 0.642, 0.5772, 0.9789], ["N", 0.8891, 0.6371, 0.7336], ["O", 0.1022, 0.6005, 0.4766], ["O", 0.8305, 0.8157, 0.4855], ["Hf", 0.5399, 0.2661, 0.7262], ["O", 0.0923, 0.7535, 0.805], ["O", 0.8872, 0.9111, 0.9846], ["O", 0.4985, 0.4689, 0.509], ["Hf", 0.1618, 0.5866, 0.8262], ["O", 0.8391, 0.3938, 0.9828], ["Hf", 0.4399, 0.564, 0.7529], ["N", 0.4556, 0.7401, 0.9284], ["N", 0.3875, 0.3802, 0.7454], ["Hf", 0.551, 0.8747, 0.758], ["O", 0.955, 0.9489, 0.7496], ["N", 0.0652, 0.824, 0.9425], ["Hf", 0.6183, 0.5957, 0.5444], ["N", 0.8934, 0.879, 0.6531], ["O", 0.5934, 0.0199, 0.8618], ["Mg", 0.2228, 0.7952, 0.7573], ["O", 0.2383, 0.7255, 0.8771], ["Mg", 0.6354, 0.3606, 0.6048], ["O", 0.5941, 0.2584, 0.9638], ["O", 0.058, 0.9858, 0.869], ["O", 0.838, 0.1667, 0.789], ["O", 0.6946, 0.1737, 0.718], ["O", 0.2662, 0.7641, 0.6097], ["Hf", 0.6988, 0.8414, 0.8505], ["N", 0.7967, 0.4436, 0.8149], ["Hf", 0.5812, 0.5937, 0.9204], ["N", 0.3215, 0.8883, 0.9744], ["Mg", 0.07, 0.7973, 0.8717], ["N", 0.7793, 0.9735, 0.5764], ["Hf", 0.1485, 0.3631, 0.5837], ["O", 0.2636, 0.5004, 0.564], ["Hf", 0.6648, 0.1155, 0.5595], ["O", 0.2895, 0.1997, 0.8166], ["Mg", 0.3733, 0.6219, 0.5883], ["N", 0.5101, 0.7392, 0.5585], ["O", 0.5671, 0.5134, 0.7995], ["Mg", 0.9425, 0.7817, 0.7748], ["Hf", 0.9099, 0.0444, 0.6237], ["O", 0.0011, 0.7204, 0.573], ["O", 0.4129, 0.9396, 0.4954], ["N", 0.6146, 0.0915, 0.4913], ["O", 0.1323, 0.1097, 0.4725], ["O", 0.7052, 0.6859, 0.8869], ["Hf", 0.8822, 0.5799, 0.6002], ["O", 0.6991, 0.8893, 0.7144], ["O", 0.0863, 0.4279, 0.8033], ["Hf", 0.3526, 0.7936, 0.6683], ["Hf", 0.2956, 0.399, 0.6776], ["O", 0.7976, 0.7309, 0.8103], ["Hf", 0.1731, 0.0508, 0.8226], ["O", 0.5166, 0.9802, 0.9472], ["O", 0.2832, 0.0327, 0.5745], ["N", 0.2338, 0.2631, 0.5266], ["Hf", 0.0734, 0.0727, 0.7198], ["O", 0.0727, 0.1891, 0.7851], ["O", 0.5369, 0.9996, 0.5919], ["Hf", 0.2468, 0.7333, 0.9431], ["Hf", 0.4011, 0.1156, 0.6169], ["O", 0.6402, 0.6154, 0.4748], ["Hf", 0.1337, 0.0887, 0.5447], ["Hf", 0.9487, 0.9914, 0.9244], ["Mg", 0.3545, 0.8616, 0.5479], ["O", 0.2359, 0.4727, 0.8715], ["O", 0.5339, 0.8021, 0.8199], ["N", 0.1882, 0.5681, 0.9634], ["Hf", 0.7958, 0.0347, 0.7406], ["O", 0.9129, 0.3628, 0.7295], ["O", 0.0086, 0.4748, 0.5652], ["Mg", 0.3459, 0.0659, 0.718], ["O", 0.7171, 0.9561, 0.7944], ["Hf", 0.2144, 0.316, 0.7693], ["Hf", 0.894, 0.8533, 0.5447], ["Hf", 0.1041, 0.4708, 0.9138], ["Mg", 0.7092, 0.1207, 0.8268], ["Hf", 0.7424, 0.5886, 0.774], ["O", 0.1608, 0.4412, 0.7232], ["N", 0.3903, 0.5635, 0.6801], ["O", 0.7645, 0.2031, 0.6167], ["O", 0.2126, 0.2001, 0.7157], ["Mg", 0.8486, 0.5478, 0.8726], ["O", 0.3023, 0.2874, 0.6175], ["O", 0.023, 0.6076, 0.8754], ["N", 0.3202, 0.9801, 0.8543], ["O", 0.9494, 0.3843, 0.8957], ["O", 0.0993, 0.9979, 0.6633], ["N", 0.8833, 0.4382, 0.6471], ["Mg", 0.3953, 0.3631, 0.5515], ["O", 0.8271, 0.9265, 0.8851], ["O", 0.1409, 0.4442, 0.6442], ["Hf", 0.9257, 0.3243, 0.792], ["O", 0.712, 0.2273, 0.8791], ["O", 0.2379, 0.7504, 0.5181], ["Mg", 0.1302, 0.6183, 0.543], ["O", 0.5727, 0.2455, 0.8065], ["O", 0.9203, 0.4262, 0.4817], ["O", 0.1959, 0.0946, 0.9657], ["N", 0.6272, 0.3849, 0.6799], ["O", 0.4384, 0.1951, 0.6804], ["O", 0.9829, 0.6574, 0.6529], ["O", 0.769, 0.238, 0.5225], ["O", 0.4338, 0.1843, 0.8979], ["O", 0.0391, 0.2009, 0.5827], ["Mg", 0.3623, 0.3526, 0.9097], ["O", 0.1783, 0.7802, 0.6931], ["Mg", 0.3334, 0.0385, 0.9213], ["Hf", 0.576, 0.5682, 0.6656], ["O", 0.9112, 0.1318, 0.6891], ["O", 0.1837, 0.3066, 0.93], ["Hf", 0.8184, 0.3044, 0.9288], ["O", 0.7502, 0.4727, 0.5674], ["N", 0.4781, 0.04, 0.7637], ["O", 0.0341, 0.9542, 0.585], ["O", 0.3664, 0.9741, 0.6623], ["O", 0.7313, 0.6523, 0.6395], ["O", 0.1998, 0.9803, 0.7611], ["Hf", 0.7999, 0.2963, 0.6763], ["Hf", 0.0737, 0.8195, 0.6374], ["O", 0.2975, 0.6278, 0.7866], ["O", 0.5285, 0.767, 0.6486], ["O", 0.4962, 0.458, 0.8867], ["Hf", 0.6275, 0.3902, 0.8442], ["O", 0.0009, 0.9737, 0.5069], ["O", 0.7218, 0.4493, 0.9031], ["Mg", 0.8753, 0.3697, 0.5376], ["Hf", 0.6223, 0.833, 0.5964], ["Hf", 0.5992, 0.1192, 0.9202], ["O", 0.5255, 0.5093, 0.597], ["O", 0.3932, 0.3852, 0.9778], ["O", 0.3994, 0.7924, 0.7357]]}, "definitions": "The barrier for holes is the channel's valence edge less the insulator's, and that for electrons is the insulator's conduction edge less the channel's. By our own rule, the glass's valence edge passes over one filled level for every 20 anions, which in oxides usually puts it 0.2 to 0.7 eV under the highest, and with nitrogen can put it further. Its conduction edge passes over up to as many empty levels that are spread over fewer than ten atoms.", "run_times": ["r²SCAN and HSE06 on the channel's crystal in our DFT code (8 atoms): 40 s on 16 vCPUs (AMD EPYC).", "melt, quench and vibrations of the glass with PET-MAD, 6 runs (109 atoms): 2,647 to 2,708 s each on 4 vCPUs (AMD EPYC).", "r²SCAN relaxation of the glass in our DFT code, 6 runs (109 atoms): 307 to 962 s each on 16 vCPUs (AMD EPYC, Intel Xeon).", "levels of the glass in our DFT code, once with HSE06 and twice with dielectric-dependent PBE0, 6 runs (109 atoms): 606 to 1,648 s each on 16 vCPUs (AMD EPYC, Intel Xeon).", "melt and quench of the insulator on the channel with PET-MAD, 10 runs (230 atoms): 493 to 1,483 s each on 16 vCPUs (AMD EPYC, Intel Xeon).", "r²SCAN relaxation of the stack in our DFT code, 10 runs (230 atoms): 361 to 1,112 s each on 16 vCPUs (AMD EPYC, Intel Xeon)."]}